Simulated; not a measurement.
{"formula": "MoO3", "space_group": "Pnma", "property": "a calculation that gave no result", "of": {"calculation": "a search for hops in a learned potential", "settings": {"ion": "O", "by": "interstitial"}}, "method": {"name": "a search for hops in a learned potential, for the crystal as relaxed in r²SCAN+rVV10", "program": "UPET 0.3.1, and the DFT code"}, "notes": ["The remaining notes are on the crystal's structure and ground state.", "A real form can lie above another if it is made at high pressure or temperature. DFT can also misrank two forms, as r²SCAN puts rutile above anatase, and hcp Co above bcc.", "The gap in r²SCAN+rVV10 is typically 20 to 30% too narrow, by our tests."], "caution": "The crystal's structure or ground state is in some doubt; see the notes after the results.", "structure": {"cell": {"a": 13.766, "b": 3.677, "c": 3.907}, "sites": [["Mo", "4c", 0.105, 0.25, 0.0779], ["O", "4c", 0.0889, 0.25, 0.5205], ["O", "4c", 0.2256, 0.25, 0.0345], ["O", "4c", 0.4338, 0.25, 0.4999]], "relaxed_in": "r²SCAN+rVV10", "starting_structure": "a measured one from the Crystallography Open Database"}, "ground_state": {"method": "r²SCAN+rVV10", "program": "dft", "energy_above_hull_meV_per_atom": 24, "magnetic_order": "none"}, "notes_on_the_results": {"notes": ["No barrier is given for interstitial O, since the search in the learned potential failed to reach the saddle of a hop that may decide the barrier, and a second search, in PET-OMat, gave no sound path either. So DFT had no sound path to calculate. The search ran in the learned potential PET-MAD, in a supercell of 128 atoms that repeats every 10.7 Å, with the crystal's lattice held. The interstitial and its saddles were then relaxed again in a cell of 256 atoms (14.7 Å), whose energies are given. The potential has no notion of charge. The interstitial can rest in several forms. Form A is at (0.22, 0.06, 0.03), with 1 Mo at 1.89 Å and 1 O at 1.41 Å. Form B, which is 0.40 eV higher, is at (0.09, 0.53, 0.43), with 1 Mo at 1.86 Å and 1 O at 1.42 Å. Form C, which is 0.62 eV higher, is at (0.23, 0.25, 0.23), with 1 Mo at 1.86 Å and 1 O at 1.43 Å. Form D, which is 0.73 eV higher, is at (0.30, 0.25, 0.00), with 1 O at 1.25 Å. Energies are counted from the interstitial's lowest form. The interstitial's lowest hops are one from form B to form B, in which 2 atoms move together, by 1.09 and 1.09 Å, with its saddle at 0.52 eV; one from form A to form C, of 0.77 Å along c, at 0.63 eV; one from form C to form D, in which 2 atoms move together, by 1.08 and 0.77 Å, at 1.33 eV; one from form B to form D, in which 2 atoms move together, by 2.62 and 1.08 Å, at 2.21 eV in the smaller cell; one from form C to form D, in which 2 atoms move together, by 3.14 and 1.08 Å, at 2.29 eV. A saddle that is given only for the smaller cell couldn't be followed into the larger. Of 40 candidate hops, 6 were followed to a saddle. As the potential relaxes them, without DFT, the hops that it followed to a saddle cross the crystal along c at 2.29 eV, which is at best an upper limit. That figure doesn't count as a value. Halfway along, and roughly relaxed by the potential in the smaller cell, one hop whose saddle wasn't reached lies at 0.51 eV. The search broke down there, so that is no result. Every barrier, place, length and energy here, but the perfect crystal's, comes from structures that the learned potential relaxed and DFT didn't. Fixed settings of the search for hops, unless a run says otherwise: BFGS relaxes the defect's forms to 0.015 eV/Å or for 150 steps, whichever comes first. A band starts with 5 to 9 images between its ends, and has springs of 1 eV/Å² and the improved tangent. FIRE moves it to 0.3 eV/Å or for 25 steps, and then, with its top image climbing and looser limits for the others, to 0.04 eV/Å or for 80 steps. A band that passes a resting place is split there. A top image that hasn't settled is then moved on its own, by BFGS. A hop is given up if its ends relax to other places, if over 0.12 eV/Å is left on its top image, or if an atom jumps over 2.2 Å between images. In a larger cell BFGS relaxes each form and saddle to 0.01 eV/Å or for 110 steps, with a saddle kept from moving along its band. Any band still running 120 minutes into the search is stopped, and so is any relaxation at 180 minutes. Within one search, any second potential only recalculates the energies, with no atom moved, and its figures aren't given here.", "The remaining notes are on the crystal's structure and ground state.", "The crystal lies 24 meV per atom above another structure of this formula, in space group P2_1/c."]}, "run_times": {"this_calculation": ["The learned potential PET-MAD, relaxations and nudged elastic bands for an interstitial's hops (129 atoms, at least 6 paths, minima and saddles relaxed again with 257 atoms): 1.8 h on 16 vCPUs (Intel Xeon).", "The learned potential PET-OMat, relaxations and nudged elastic bands for an interstitial's hops (129 atoms, at least 10 paths, minima and saddles relaxed again with 257 atoms): 97 min on 16 vCPUs (AMD EPYC).", "Together these used 55 vCPU-hours."]}}